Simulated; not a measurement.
{"formula": "Ca4MgTe5", "space_group": "R-3m", "property": "band gap under pressure", "method": {"name": "r²SCAN+rVV10, from cells of slightly less and more volume with the shape and atoms relaxed, at 0 K", "program": "dft", "known_error": "In our tests of r²SCAN on nine mostly stiff crystals without moments, the gap's dE/d ln V was on average 1.0 eV from the measured one and its dE/dP 7 meV per GPa, though a soft crystal's error per GPa can be many times that."}, "notes": ["The slopes leave out spin–orbit coupling, which can change them.", "The remaining notes are on the crystal's structure and ground state.", "The gap in r²SCAN+rVV10 is typically 20 to 30% too narrow, by our tests.", "With spin–orbit coupling a gap in r²SCAN+rVV10 is usually too narrow, so it needn't be nearer the real one than the gap without."], "values": {"gap_slope_with_pressure_meV_per_GPa": -60.3, "gap_slope_with_log_volume_eV": 2.61, "least_direct_gap_slope_with_log_volume_eV": 1.08, "hydrostatic_bulk_modulus_GPa": 43.3}, "structure": {"cell": {"a": 4.426, "c": 54.367}, "sites": [["Ca", "6c", 0, 0, 0.2008], ["Ca", "6c", 0, 0, 0.3978], ["Mg", "3a", 0, 0, 0], ["Te", "3b", 0, 0, 0.5], ["Te", "6c", 0, 0, 0.0985], ["Te", "6c", 0, 0, 0.3036]], "relaxed_in": "r²SCAN+rVV10", "starting_structure": "a calculated one from the Alexandria database"}, "ground_state": {"method": "r²SCAN+rVV10", "program": "dft", "energy_above_hull_meV_per_atom": 18, "band_gap_eV": 1.91, "band_gap_with_spin_orbit_eV": 1.65, "magnetic_order": "none"}, "notes_on_the_results": {"notes": ["With 2% less and more volume (steps of 0.02 in ln V), and the shape and atoms relaxed, the pressure changes by +0.90 and −0.83 GPa, which is a bulk modulus of 43.3 GPa. Each 1% of volume changes a by 0.34% and c by 0.32%.", "The r²SCAN+rVV10 gap changes by −51 meV when squeezed and by +53 meV when stretched, so dE/d ln V is 2.61 eV and dE/dP is −60.3 meV per GPa.", "The least direct gap changes by −19 meV when squeezed and by +24 meV when stretched, so its dE/d ln V is 1.08 eV and its dE/dP is −25.0 meV per GPa."]}, "run_times": {"this_property": ["r²SCAN+rVV10 relaxation in a fixed cell, 5 runs (10 atoms, 169 k-points): from 7 s (1 step) to 11 s (2 steps) on 16 vCPUs (AMD EPYC), summing to 43 s.", "r²SCAN+rVV10 single point with band energies, 3 runs (10 atoms, bands at 20 k-points): from 11 s (49 k-points) to 14 s (25 k-points) on 4 vCPUs (AMD EPYC), summing to 39 s.", "Together these used 14 vCPU-minutes."]}}